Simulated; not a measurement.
{"formula": "MnRhS4", "space_group": "P2_1/c", "property": "orbital make-up of the electronic states", "method": {"name": "r²SCAN, with Löwdin's projections of the states", "program": "our DFT code", "known_error": "In our tests on 61 crystals, our DFT code and VASP agreed within 0.05 eV on a centre and 1 point on a share nine times in ten, but another choice of orbitals often changes a share by 10 to 60% of itself, and typically moves a centre by 0.1 eV, or by 0.3 for an early metal's d and 0.7 for a metal's p."}, "notes": ["Our DFT code projects the states on free atoms' orbitals, made orthogonal by Löwdin's method, and our own script averages over energy, so counts and shares are approximate.", "A shell's centre is the mean energy of the middle 80% of its filled states, over all its element's atoms, and its marks are the means around their 10% and 90% points. Its count includes its share of the bonds, so a formally empty shell has one too.", "Energies are from the Fermi level, and states are counted down to −12 eV, or −17 for S 3p. A shell may have gaps between its marks, so its centre is a mean and needn't be a level. Weight in a distant band can pull a mark far out, and the centre too.", "Densities of states are of both spins, and are converged to about 5%, except beside narrow peaks and in dips. Those at the Fermi level are averaged over about 0.1 eV, so beside a steep edge they take in its tail.", "The rest of the states lies in shells that aren't named, such as most elements' outer s, or in no orbital, as between the atoms. Most metals' empty p shells aren't projected on, so their neighbours' counts and shares take in part of that weight."], "caution": "The crystal's structure or ground state is in some doubt; see the notes after the results.", "structure": {"cell": {"a": 5.543, "b": 5.543, "c": 5.549, "beta": 90.56}, "sites": [["Mn", "2a", 0, 0, 0], ["Rh", "2d", 0.5, 0, 0.5], ["S", "4e", 0.102, 0.1214, 0.6233], ["S", "4e", 0.3728, 0.6073, 0.6057]], "relaxed_in": "r²SCAN", "starting_structure": "a calculated one from the Alexandria database"}, "values": {"filled_shells": {"Mn 3d": {"electrons_per_atom": 6.0, "centre_eV": -1.37, "lower_mark_eV": -4.9, "upper_mark_eV": -0.3}, "Rh 4d": {"electrons_per_atom": 7.9, "centre_eV": -3.44, "lower_mark_eV": -6.5, "upper_mark_eV": -1.9}, "S 3p": {"electrons_per_atom": 4.2, "centre_eV": -5.16, "lower_mark_eV": -8.3, "upper_mark_eV": -2.2}}, "states_at_the_fermi_level_per_eV_per_atom": 0.015, "mean_states_per_eV_per_atom_in_ranges_from_the_fermi_level": {"−1.5 to 0 eV": 0.67, "−0.3 to 0 eV": 0.5, "0 to 0.3 eV": 0.011, "0 to 1.5 eV": 0.35}, "shares_at_the_fermi_level_percent": {"Mn 3d": 77, "S 3p": 15, "Rh 4d": 2, "the rest": 6}, "states_at_the_fermi_level_per_eV_per_atom_of_its_element": {"Mn 3d": 0.07, "Rh 4d": 0.002, "S 3p": 0.004}}, "ground_state": {"method": "r²SCAN", "program": "our DFT code", "energy_above_hull_meV_per_atom": 102, "magnetic_order": "none"}, "notes_on_the_results": {"notes": ["Within 1.5 eV of the Fermi level the density of states, per eV and atom and averaged over about 0.1 eV, is highest (1.01) at −1.10 eV. It stays above half of that from −1.28 to −0.18 eV. Within 1.5 eV of the Fermi level it is lowest (0.009) at +0.10 eV.", "The remaining notes are on the crystal's structure and ground state.", "The ground state's bands, in r²SCAN, touch or overlap only slightly, and that functional can close a real gap."]}, "run_times": {"this_property": ["Our DFT code, r²SCAN single point with density of states (12 atoms, 7×7×7 k-mesh, 12×12×12 k-mesh for the density of states): 37 s on 16 vCPUs (AMD EPYC)."]}}